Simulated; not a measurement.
{"formula": "Zn2V2O7", "space_group": "C2/m", "property": "core-level shift in X-ray photoemission", "of": {"line": "V 2p", "reference": "vanadium, in space group 229"}, "method": {"name": "r²SCAN without spin–orbit coupling, with a core electron taken out of one atom in a supercell of 55 atoms, and the valence electrons relaxed (ΔSCF). Our own script subtracts the reference crystal's result", "program": "VASP 6.6.1, with our DFT code and pydefect 0.10.1 for a charged supercell's images", "known_error": "In our tests on 16 lines of oxides with a gap, 11 shifts were 0.4 to 1.5 eV above the measured ones, by 1.1 on average, and the others, which were Ti's and those of the narrow-gap Bi₂O₂Se, were up to 0.8 below them."}, "notes": ["The hole leaves the supercell charged. The screening part includes a correction of +0.49 eV for its periodic images, with the electrons' permittivity of 4.7 to 5.1 that our DFT code gives in r²SCAN.", "Counted from the valence band's top, as the known error's measurements of such crystals are too, a shift tells as much of that top as of the atom's charge. Counted from the Fermi level, as most spectra are, the line would lie higher by up to that top's real distance from the conduction band. The top is r²SCAN's, whose error differs between kinds of state, so a small shift between two crystals with unlike tops may be the functional's.", "A positive shift is a higher binding energy than the reference's. The initial-state part is from the level's depth in the ground state, and the screening part is positive where the hole is screened less well than in the reference. Satellites, vibrations and surfaces are left out.", "The level's depth is from the crystal's own cell, and the screening part from two runs of the supercell with the same settings, with the hole and without. There the hole's atom is a species of its own, and the others may have softer PAW files.", "The reference was calculated at its measured structure.", "The remaining notes are on the crystal's structure and ground state.", "In our tests on thirteen oxides of pentavalent V, the gap in r²SCAN was from 13% narrower than the measured one to 30% wider, and more often wider."], "values": {"binding_energy_from_the_valence_band_top_eV": 514.59, "binding_energy_shift_eV": 2.49, "initial_state_part_eV": 0.83, "screening_part_eV": 1.66, "counted_from": "the valence band's top", "reference_counted_from": "the Fermi level"}, "structure": {"cell": {"a": 6.577, "b": 8.435, "c": 4.98, "beta": 105.4}, "sites": [["Zn", "4g", 0, 0.3146, 0], ["V", "4i", 0.2352, 0, 0.4004], ["O", "2c", 0, 0, 0.5], ["O", "4i", 0.4223, 0, 0.7234], ["O", "8j", 0.2223, 0.1672, 0.2091]], "relaxed_in": "r²SCAN", "starting_structure": "a calculated one from the Materials Project"}, "ground_state": {"method": "r²SCAN", "program": "our DFT code", "energy_above_hull_meV_per_atom": 23, "magnetic_order": "none"}, "notes_on_the_results": {"notes": ["The remaining notes are on the crystal's structure and ground state.", "The crystal lies 23 meV per atom above another structure of this formula, one from the Materials Project in space group C2/c."]}, "run_times": {"this_property": ["Our DFT code, r²SCAN DFPT permittivity and Born charges with their ground state (11 atoms, 144 k-points, 288-point k-mesh for the field's response in a reduced basis): 3.3 min on 16 vCPUs (AMD EPYC).", "pydefect, image-charge correction: 2 s on 4 vCPUs (AMD EPYC).", "Its runs, timed or not, include those on its reference."]}}